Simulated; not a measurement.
{"formula": "FeSeO4", "space_group": "Pnma", "property": "band gap", "method": {"name": "HSE06, without phonons or spin–orbit coupling", "program": "dft", "known_error": "In our tests on 44 magnetic insulators of 3d metals, HSE06 missed the measured gap, mostly an edge of absorption, by 0.7 eV on average, and was usually too wide."}, "notes": ["Excitations within a partly filled d shell can absorb light far below this gap.", "The remaining notes are on the crystal's structure and ground state.", "r²SCAN+U can choose the wrong magnetic order, or give one to a crystal that really has none."], "structure": {"cell": {"a": 9.181, "b": 6.833, "c": 4.959}, "sites": [["Fe", "4a", 0, 0, 0], ["Se", "4c", 0.1796, 0.25, 0.4762], ["O", "4c", 0.1194, 0.25, 0.7909], ["O", "4c", 0.361, 0.25, 0.4524], ["O", "8d", 0.125, 0.0484, 0.3295]], "relaxed_in": "r²SCAN+U (U = 2.5 eV on Fe)", "starting_structure": "a guess, made by putting other elements into another crystal's structure, and relaxing or resizing it with learned potentials"}, "values": {"band_gap_eV": 2.74, "gap_type": "direct", "valence_top_at": "Γ", "conduction_bottom_at": "Γ", "least_direct_gap_eV": 2.74, "sizes_of_the_largest_moments_within_atomic_spheres_μB": {"Fe": 3.44}}, "ground_state": {"method": "r²SCAN+U", "program": "dft", "energy_above_hull_meV_per_atom": 76, "band_gap_eV": 2.08, "magnetic_order": "antiferromagnetic"}, "run_times": {"this_property": ["HSE06 single point with band energies (24 atoms, 45 k-points, bands at 7 k-points, spin-polarised): 3.3 min on 16 vCPUs (Intel Xeon)."]}}